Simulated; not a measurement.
{"formula": "ZnGeP2", "space_group": "I-42d", "property": "band gap's change with temperature", "method": {"name": "the non-adiabatic theory of Allen, Heine and Cardona, with r²SCAN's electrons and harmonic phonons from displaced atoms in a supercell, and a learned potential's thermal expansion", "program": "VASP 6.6.1, with our DFT code for the Born charges, the electronic permittivity and the expansion's effect on the gap; UPET 0.3.1 for the learned potentials; phonopy 4.13.0 to test the phonons; and our own scripts for the force constants, the longest polar waves, Fröhlich's estimate and the expansion", "known_error": "In our tests on tetrahedral group IV, III–V and II–VI semiconductors, 12 slopes near 300 K were typically 12% off measurement, mostly too gentle, and 15 zero-point shifts 40% off (most against the values in Miglio et al., arXiv:2011.12765), mostly too large in size, but other crystals may err far more: in LiH the method missed nearly all of the gap's measured fall from 0 to 300 K."}, "notes": ["Each shift, and each change of the cell, is from the static crystal, whose atoms are at rest. A band edge's shift is positive upward in energy. The edges' wave vectors are the ground state's, and a real or warm crystal may order its valleys otherwise. Excitons, spin–orbit coupling and the phonons' anharmonicity are left out.", "The thermal expansion is by the quasi-harmonic approximation to first order, in the learned potential PET-OMAD, on a structure that the potential relaxed and DFT didn't. Its strains are put on the cell that is given, and DFT gives their effect on the gap.", "Such potentials' expansions are typically 10 to 20% off measurement, and sometimes far more, and they often err on which axis expands more.", "The phonons were calculated in one supercell, of 64 atoms and with one wave vector for its electrons, and interpolated to a mesh of 14×14×14, with a correction for longer polar waves.", "Fröhlich's binding, αħω, is what the field of the polar phonons alone would give a carrier at its band edge, and is only for comparison. Its mass is the square of the mean of √m over directions and over the edge's bands, a polar phonon's energy from the edge.", "A band edge's k is in the reciprocal vectors of the cell that is given.", "The gap at 300 K is the ground state's gap plus the shift, so it has that gap's error.", "The remaining notes are on the crystal's structure and ground state.", "The gap in r²SCAN is typically 20 to 30% too narrow, by our tests."], "caution": "The crystal's structure or ground state is in some doubt; see the notes after the results.", "values": {"slope_at_300_K_meV_per_K": -0.3, "zero_point_shift_meV": -61, "shift_at_300_K_meV": -119, "change_from_0_to_300_K_meV": -58, "band_gap_at_300_K_in_r²SCAN_eV": 1.31, "by_vibrations_at_a_fixed_lattice": {"slope_at_300_K_meV_per_K": -0.32, "zero_point_shift_meV": -68, "shift_at_300_K_meV": -129}, "by_thermal_expansion": {"slope_at_300_K_meV_per_K": 0.02, "zero_point_shift_meV": 7, "shift_at_300_K_meV": 10}, "valence_edge_at_a_fixed_lattice": {"at": "Γ", "slope_at_300_K_meV_per_K": 0.08, "zero_point_shift_meV": 21, "shift_at_300_K_meV": 36}, "conduction_edge_at_a_fixed_lattice": {"at": "a point near k = (0.14, 0, 1)", "slope_at_300_K_meV_per_K": -0.24, "zero_point_shift_meV": -47, "shift_at_300_K_meV": -93}, "frohlich_coupling": {"hole": 0.13, "electron": 0.14}, "frohlich_binding_meV": {"hole": 6, "electron": 6}, "frohlich_mass_m_e": {"hole": 0.37, "electron": 0.4}, "mean_electronic_permittivity": 10.6, "mean_static_permittivity": 12.2, "mean_polar_phonon_meV": 46, "mean_phonon_meV": 30, "rms_displacement_along_one_axis_pm": {"P": {"0 K": 4.7, "300 K": 7.9}, "Zn": {"0 K": 4.5, "300 K": 9.2}, "Ge": {"0 K": 3.9, "300 K": 7.7}}, "volume_change_in_a_learned_potential_percent": {"0 K": 0.49, "300 K": 0.71}, "axes_change_at_300_K_in_a_learned_potential_percent": {"a": 0.22, "c": 0.27}}, "measured": ["The measured band gap is about 2 eV, an indirect or pseudo-direct gap, at room and liquid-nitrogen temperatures, by optical absorption, on a single crystal, taken here to be of the form with space group I-42d (Miller, thesis, 1974).", "A measured gap includes the effects of vibrations and of spin–orbit coupling, which usually narrow it, and an optical one is lower again by the exciton's binding. Where the gap is indirect, a value that isn't said to be direct or indirect may be the lowest direct gap.", "Measured: band gap 2.2 eV (chalcopyrite, 298 K).", "Measured: electronic permittivity 10.07 (chalcopyrite).", "Measured: static permittivity 11.48 (chalcopyrite)."], "structure": {"cell": {"a": 5.447, "c": 10.73}, "sites": [["Zn", "4a", 0, 0, 0], ["Ge", "4b", 0, 0, 0.5], ["P", "8d", 0.2542, 0.25, 0.125]], "relaxed_in": "r²SCAN", "starting_structure": "a measured one from the Crystallography Open Database"}, "ground_state": {"method": "r²SCAN", "program": "our DFT code", "energy_above_hull_meV_per_atom": 0, "band_gap_eV": 1.43, "magnetic_order": "none"}, "notes_on_the_results": {"notes": ["A second learned potential, PET-MAD, gives its own expansion, likewise of a structure that it relaxed, which moves the gap by +6 meV at 0 K and +9 meV at 300 K, with a slope of +0.021 meV/K.", "Halving that mesh moves the shifts at 0 and 300 K by 4 and 1 meV, and the slope by 0.02 meV/K.", "In VASP's runs for the vibrations, the gap between the wave vectors of the ground state's edges is 1.44 eV before any shift.", "The remaining notes are on the crystal's structure and ground state.", "Learned potentials relaxed some other structures of this formula and put them higher, and DFT didn't calculate them, so one may still be lower."]}, "run_times": {"this_property": ["Our DFT code, r²SCAN single point, 8 runs (8 atoms): from 4 s (5×5×5 k-mesh) to 18 s (245 k-points) on 4 vCPUs (Intel Xeon), summing to 83 s.", "Our DFT code, r²SCAN DFPT permittivity and Born charges with their ground state (8 atoms, 5×5×5 k-mesh, 6×6×6 k-mesh for the field's response in a reduced basis): 2.5 min on 16 vCPUs (Intel Xeon).", "The learned potential PET-OMAD, relaxation, and quasi-harmonic phonons in supercells (8-atom unit cell): 1.8 min on 4 vCPUs (AMD EPYC).", "Our DFT code, r²SCAN single point with band energies, 11 runs (8 atoms, 75 k-points): from 4 s (bands at 1 k-point) to 20 s (bands at 42 k-points) on 4 vCPUs (Intel Xeon), summing to 94 s.", "The learned potential PET-MAD, relaxation, and quasi-harmonic phonons in supercells (8-atom unit cell): 2.7 min on 4 vCPUs (AMD EPYC)."]}}